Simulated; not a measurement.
{"formula": "BaTi(AsO4)2", "space_group": "C2/m", "property": "infrared spectrum", "method": {"name": "r²SCAN, from the harmonic vibrations at Γ and the Born charges", "program": "dft", "known_error": "In our tests of r²SCAN on 200 measured infrared and Raman lines of 41 crystals, half of the frequencies were within 1.6% and nine in ten within 7%, soft ones worst, but no intensity was compared with a measurement."}, "notes": ["By symmetry, the optical modes are 9Ag + 6Bg, seen in Raman spectra alone; and 7Au + 11Bu, seen in infrared spectra alone.", "Only a few kinds of bond are examined in naming a mode's motion, so it may also stretch others.", "The lines are at their harmonic, transverse frequencies. Stability away from Γ wasn't calculated. Intensities are areas, averaged over directions and for a mole of the formula as it's written. A relative one has the largest as 100, and is null where symmetry forbids the line. Brackets give the direction of the field that is absorbed. Only the main shares of the kinetic energy are given.", "The remaining notes are on the crystal's structure and ground state.", "In a wide-gap oxide of Ti, V, Nb, Ta, Mo or W, the gap in r²SCAN is typically 0 to 15% below the measured edge of absorption, by our tests."], "caution": "Some of these results are doubtful; see the notes after them.", "structure": {"cell": {"a": 8.374, "b": 5.444, "c": 7.82, "beta": 94.44}, "sites": [["Ba", "2a", 0, 0, 0], ["Ti", "2c", 0, 0, 0.5], ["As", "4i", 0.3702, 0, 0.7053], ["O", "4i", 0.226, 0, 0.5433], ["O", "4i", 0.3118, 0, 0.9032], ["O", "8j", 0.0134, 0.2477, 0.3175]], "relaxed_in": "r²SCAN", "starting_structure": "a calculated one from the Materials Project"}, "values": {"infrared_active_lines": 18, "strongest_line_cm-1": 735, "its_intensity_km_per_mol": 2383, "total_intensity_km_per_mol": 12194, "highest_polar_longitudinal_frequency_cm-1": 962, "lines": [{"frequency_cm-1": 52, "symmetry": "Au (∥ b)", "relative_intensity": 5, "raman_active": false, "kinetic_energy": "Ba 60%, O 28%"}, {"frequency_cm-1": 72, "symmetry": "Bu (⊥ b)", "relative_intensity": 1, "raman_active": false, "kinetic_energy": "Ba 69%"}, {"frequency_cm-1": 105, "symmetry": "Bg", "relative_intensity": null, "raman_active": true, "kinetic_energy": "O 97%", "motion": "turns AsO₄ groups"}, {"frequency_cm-1": 122, "symmetry": "Bu (⊥ b)", "relative_intensity": 9, "raman_active": false, "kinetic_energy": "Ba 61%, O 21%, As 17%"}, {"frequency_cm-1": 127, "symmetry": "Au (∥ b)", "relative_intensity": 4, "raman_active": false, "kinetic_energy": "O 76%", "motion": "turns AsO₄ groups"}, {"frequency_cm-1": 130, "symmetry": "Ag", "relative_intensity": null, "raman_active": true, "kinetic_energy": "As 53%, O 47%", "motion": "shifts AsO₄ groups"}, {"frequency_cm-1": 155, "symmetry": "Bg", "relative_intensity": null, "raman_active": true, "kinetic_energy": "O 51%, As 49%", "motion": "shifts AsO₄ groups"}, {"frequency_cm-1": 186, "symmetry": "Ag", "relative_intensity": null, "raman_active": true, "kinetic_energy": "As 52%, O 48%", "motion": "shifts AsO₄ groups"}, {"frequency_cm-1": 187, "symmetry": "Bu (⊥ b)", "relative_intensity": 4, "raman_active": false, "kinetic_energy": "O 81%", "motion": "turns AsO₄ groups"}, {"frequency_cm-1": 215, "symmetry": "Au (∥ b)", "relative_intensity": 0, "raman_active": false, "kinetic_energy": "O 100%", "motion": "turns AsO₄ groups"}, {"frequency_cm-1": 238, "symmetry": "Bg", "relative_intensity": null, "raman_active": true, "kinetic_energy": "O 99%", "motion": "turns AsO₄ groups"}, {"frequency_cm-1": 249, "symmetry": "Bu (⊥ b)", "relative_intensity": 63, "raman_active": false, "kinetic_energy": "Ti 59%, O 30%"}, {"frequency_cm-1": 265, "symmetry": "Au (∥ b)", "relative_intensity": 77, "raman_active": false, "kinetic_energy": "O 61%, Ti 35%"}, {"frequency_cm-1": 306, "symmetry": "Ag", "relative_intensity": null, "raman_active": true, "kinetic_energy": "O 78%, As 22%"}, {"frequency_cm-1": 320, "symmetry": "Bu (⊥ b)", "relative_intensity": 6, "raman_active": false, "kinetic_energy": "O 97%", "motion": "bends AsO₄ groups"}, {"frequency_cm-1": 336, "symmetry": "Bu (⊥ b)", "relative_intensity": 13, "raman_active": false, "kinetic_energy": "O 54%, As 34%", "motion": "bends AsO₄ groups"}, {"frequency_cm-1": 337, "symmetry": "Au (∥ b)", "relative_intensity": 0, "raman_active": false, "kinetic_energy": "O 65%, Ti 20%, As 15%", "motion": "bends AsO₄ groups"}, {"frequency_cm-1": 378, "symmetry": "Ag", "relative_intensity": null, "raman_active": true, "kinetic_energy": "O 89%"}, {"frequency_cm-1": 382, "symmetry": "Ag", "relative_intensity": null, "raman_active": true, "kinetic_energy": "O 83%, As 17%", "motion": "bends AsO₄ groups"}, {"frequency_cm-1": 383, "symmetry": "Bg", "relative_intensity": null, "raman_active": true, "kinetic_energy": "O 81%, As 19%", "motion": "bends AsO₄ groups"}, {"frequency_cm-1": 405, "symmetry": "Bg", "relative_intensity": null, "raman_active": true, "kinetic_energy": "O 86%", "motion": "bends AsO₄ groups"}, {"frequency_cm-1": 433, "symmetry": "Bu (⊥ b)", "relative_intensity": 34, "raman_active": false, "kinetic_energy": "Ti 66%, O 30%", "motion": "stretches Ti–O"}, {"frequency_cm-1": 438, "symmetry": "Au (∥ b)", "relative_intensity": 4, "raman_active": false, "kinetic_energy": "O 62%, As 20%, Ti 19%", "motion": "bends AsO₄ groups"}, {"frequency_cm-1": 498, "symmetry": "Bu (⊥ b)", "relative_intensity": 29, "raman_active": false, "kinetic_energy": "O 58%, As 22%, Ti 20%", "motion": "bends AsO₄ groups"}, {"frequency_cm-1": 512, "symmetry": "Ag", "relative_intensity": null, "raman_active": true, "kinetic_energy": "O 89%", "motion": "bends AsO₄ groups"}, {"frequency_cm-1": 735, "symmetry": "Au (∥ b)", "relative_intensity": 100, "raman_active": false, "kinetic_energy": "O 82%, As 17%", "motion": "stretches As–O antisymmetrically"}, {"frequency_cm-1": 766, "symmetry": "Bg", "relative_intensity": null, "raman_active": true, "kinetic_energy": "O 86%", "motion": "stretches As–O antisymmetrically"}, {"frequency_cm-1": 777, "symmetry": "Bu (⊥ b)", "relative_intensity": 91, "raman_active": false, "kinetic_energy": "O 86%", "motion": "stretches As–O antisymmetrically"}, {"frequency_cm-1": 801, "symmetry": "Ag", "relative_intensity": null, "raman_active": true, "kinetic_energy": "O 87%", "motion": "stretches As–O antisymmetrically"}, {"frequency_cm-1": 853, "symmetry": "Bu (⊥ b)", "relative_intensity": 58, "raman_active": false, "kinetic_energy": "O 80%, As 20%", "motion": "stretches As–O antisymmetrically"}, {"frequency_cm-1": 889, "symmetry": "Bu (⊥ b)", "relative_intensity": 15, "raman_active": false, "kinetic_energy": "O 96%", "motion": "stretches As–O symmetrically"}, {"frequency_cm-1": 890, "symmetry": "Ag", "relative_intensity": null, "raman_active": true, "kinetic_energy": "O 90%", "motion": "stretches As–O"}, {"frequency_cm-1": 946, "symmetry": "Ag", "relative_intensity": null, "raman_active": true, "kinetic_energy": "O 89%", "motion": "stretches As–O"}]}, "ground_state": {"method": "r²SCAN", "program": "dft", "energy_above_hull_meV_per_atom": 0, "magnetic_order": "none"}, "notes_on_the_results": {"notes": ["The second strongest line, at 777 cm⁻¹, is 91% as strong as the strongest, so a small error could make them change places.", "The Born charges, as means over directions and each element's atoms, are 2.77 for Ba, 5.74 for Ti, 4.09 for As and −2.09 for O. A line's dipole needn't follow from the mean Born charges, since their principal values run from 2.41 to 3.44 for Ba, from 4.59 to 6.58 for Ti and from −4.43 to −1.03 for O."]}, "run_times": {"this_property": ["r²SCAN DFPT Γ-point phonons, permittivity and Born charges with their ground state (12 atoms, 48 k-points, further k-points of its own for the field's response): 24 s on 16 vCPUs (Intel Xeon)."]}}